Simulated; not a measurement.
{"formula": "FeAuBr4", "space_group": "P-42c", "property": "effective masses", "method": {"name": "r²SCAN+U+rVV10 without spin–orbit coupling or phonons, as the bare bands' conductivity masses, averaged over each edge's carriers at 300 K", "program": "The DFT code and BoltzTraP2 26.3.1"}, "notes": ["A carrier's mass is the harmonic mean over directions.", "The distance to the next band is the least at one k-point, among the states within 0.1 eV of the edge.", "Spin–orbit coupling on its heavy atoms can change the masses markedly.", "The moments are held in their order, which a real crystal may have lost at 300 K. Another order, even of nearly the same energy, can halve or double a heavy mass.", "These masses can depend strongly on the U, and with the same U two codes differed by a quarter in one of our tests. Real carriers in such a crystal may hop as small polarons, which are left out.", "The remaining notes are on the crystal's structure and ground state.", "In our tests on five chlorides and bromides, the gap in r²SCAN with a U was up to 1.5 eV too narrow.", "r²SCAN+U+rVV10 can choose the wrong magnetic order, or give one to a crystal that really has none."], "caution": "Some of these results are doubtful; see the notes after them.", "values": {"electron_mass_mₑ": 8.2, "electron_masses_by_direction_mₑ": {"in the ab plane": 7.4, "along c": 11}, "electron_density_of_states_mass_mₑ": 5.6, "effective_density_of_conduction_states_at_300_K_per_cm3": 3.4e+20, "conduction_bottom_at": "Γ", "distance_to_the_next_conduction_band_of_its_spin_eV": 0.01, "hole_mass_mₑ": 2.1, "hole_masses_by_direction_mₑ": {"in the ab plane": 2.7, "along c": 1.4}, "hole_density_of_states_mass_mₑ": 1.8, "effective_density_of_valence_states_at_300_K_per_cm3": 6e+19, "valence_top_at": "M", "distance_to_the_next_valence_band_of_its_spin_eV": 0.02}, "structure": {"cell": {"a": 5.743, "c": 11.042}, "sites": [["Fe", "2b", 0.5, 0, 0.25], ["Au", "2e", 0, 0, 0], ["Br", "8n", 0.2612, 0.2742, 0.6326]], "relaxed_in": "r²SCAN+U+rVV10 (U = 2.5 eV on Fe)", "starting_structure": "a calculated one from the Alexandria database"}, "ground_state": {"method": "r²SCAN+U+rVV10", "program": "dft", "energy_above_hull_meV_per_atom": 130, "magnetic_order": "antiferromagnetic"}, "notes_on_the_results": {"on_the_method": {"known_error": "We have no test on magnets or on bands as narrow as its electrons', whose masses depend strongly on the functional and the U, and whose real carriers often hop as small polarons."}}, "run_times": {"this_property": ["r²SCAN+U+rVV10 single point with band energies, 5 runs (12 atoms, 100 k-points, spin-polarised): from 11 s (bands at 36 k-points) to 1.7 min (bands at 320 k-points) on 16 vCPUs, summing to 4.0 min.", "BoltzTraP2, band interpolation and Boltzmann transport (12 atoms, 20 bands, 357 irreducible k-points): 7 s on 4 vCPUs (Intel Xeon).", "Together these used 64 vCPU-minutes."]}}